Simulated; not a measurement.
{"formula": "Ba2MnCrO6", "space_group": "C2/m", "property": "band gap", "method": {"name": "HSE06, without phonons or spin–orbit coupling", "program": "dft", "known_error": "In our tests on 44 magnetic insulators of 3d metals, HSE06 missed the measured gap, mostly an edge of absorption, by 0.7 eV on average, and was usually too wide."}, "notes": ["The least direct gap is taken within one spin.", "Coordinates of k are in the reciprocal axes of the conventional cell.", "The remaining notes are on the crystal's structure and ground state.", "r²SCAN+U can choose the wrong magnetic order, or give one to a crystal that really has none.", "With a U, an order of the d orbitals can distort a crystal far more than it really does."], "caution": "The crystal's structure or ground state is in some doubt; see the notes after the results.", "structure": {"cell": {"a": 9.979, "b": 5.701, "c": 4.827, "beta": 91.67}, "sites": [["Ba", "4i", 0.3322, 0, 0.245], ["Mn", "2a", 0, 0, 0], ["Cr", "2c", 0, 0, 0.5], ["O", "4i", 0.1502, 0, 0.7704], ["O", "8j", 0.0731, 0.224, 0.2583]], "relaxed_in": "r²SCAN+U (U = 1.7 eV on Mn and 1 eV on Cr)", "starting_structure": "a calculated one from the Alexandria database"}, "values": {"band_gap_eV": 2.37, "gap_type": "indirect", "valence_top_at": "zone-boundary point k = (1, 0, −0.5)", "conduction_bottom_at": "zone-boundary point k = (1, 0, 0)", "least_direct_gap_eV": 2.49, "least_direct_gap_at": "zone-boundary point k = (1, 0, −0.5)", "sizes_of_the_largest_moments_within_atomic_spheres_μB": {"Mn": 2.56, "Cr": 1.58}}, "ground_state": {"method": "r²SCAN+U", "program": "dft", "energy_above_hull_meV_per_atom": 53, "band_gap_eV": 0.74, "magnetic_order": "ferrimagnetic", "kind_of_order_is_decided_in_this_method": false}, "notes_on_the_results": {"notes": ["Both edges belong to the minority spin.", "The remaining notes are on the crystal's structure and ground state.", "The crystal's relaxation began in space group P-3m1 with 10 atoms in the primitive cell, and didn't keep that symmetry.", "The magnetic order is undecided, since the states that were compared may fill their orbitals differently.", "Against the structure on which the magnetic orders were first compared, the lowest one's relaxation strains the crystal by up to 1.8% and shifts atoms by up to 0.09 Å."]}, "run_times": {"this_property": ["HSE06 single point with band energies (10 atoms, 50 k-points, bands at 5 k-points, spin-polarised): 28 s on 16 vCPUs (AMD EPYC)."]}}